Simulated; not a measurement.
{"formula": "RbPaAs2O6", "space_group": "R-3", "property": "refractive index and optical absorption", "method": {"name": "r²SCAN by independent particles, moved to HSE06's gap, without excitons, local fields, phonons or spin–orbit coupling", "program": "dft", "known_error": "In our tests on 54 crystals with direct gaps over 1.2 eV, it missed the refractive index measured below the gap by 3% on average, while Abbe numbers were about a quarter too high, and absorption near the edge was often only half the measured."}, "notes": ["The onsets share the error of HSE06's gap. In our three tests on gaps that end in an empty f level, HSE06 without spin–orbit coupling lay 0 to 1.1 eV above the measured optical gap.", "Coordinates of k are in the reciprocal axes of the conventional cell.", "The remaining notes are on the crystal's structure and ground state.", "Few compounds of Pa have been made, so a missing competing phase is likelier than usual.", "Where empty 5f levels set the gap, that in r²SCAN can be far narrower than a hybrid functional's, and we haven't tested it against measurement.", "With spin–orbit coupling a gap in r²SCAN is usually too narrow, so it needn't be nearer the real one than the gap without."], "caution": "Some of these results are doubtful; see the notes after them.", "structure": {"cell": {"a": 5.551, "c": 20.297}, "sites": [["Rb", "3a", 0, 0, 0], ["Pa", "3b", 0, 0, 0.5], ["As", "6c", 0, 0, 0.2668], ["O", "18f", 0.0225, 0.4192, 0.8948]], "relaxed_in": "r²SCAN", "starting_structure": "a calculated one from the Alexandria database"}, "values": {"refractive_index_at_long_wavelengths": 1.87, "electronic_permittivity": 3.48, "refractive_index_at_589_nm": 1.91, "refractive_index_at_589_nm_by_polarisation": {"across c": 1.95, "along c": 1.81}, "birefringence_at_long_wavelengths": 0.123, "birefringence_at_589_nm": 0.136, "abbe_number": 29, "onset_of_direct_absorption_at_1_per_μm_eV": 4.69, "onset_above_band_gap_eV": 0.35, "onset_of_direct_absorption_at_10_per_μm_eV": 4.99, "direct_absorption_at_589_nm_per_μm": 0, "efficiency_of_an_ideal_solar_cell_0.5_μm_thick_by_direct_absorption_percent": 0.0}, "ground_state": {"method": "r²SCAN", "program": "dft", "energy_above_hull_meV_per_atom": 7, "magnetic_order": "none"}, "notes_on_the_results": {"notes": ["Every transition is moved up by 1.38 eV, which makes the least direct gap 4.35 eV, as in HSE06. That is also its band gap, to within 0.02 eV.", "The transition across r²SCAN's least direct gap, at the zone-boundary point k = (0, 0.5, 1), is forbidden or nearly so: its Kane energy 2|p|²/m is under 0.01 eV. The first transition at that point whose mean Kane energy is 1 eV or more lies 1.74 eV higher.", "Direct absorption that is under 1 per μm, but can still matter in a thick piece, begins at the least direct gap of 4.35 eV.", "Some polarisation reaches 1 per μm at 4.37 eV, and at 4.70 eV all of them do, a spread of 0.34 eV. By axis, it is first reached at 4.70 eV across c and 4.37 eV along c. In between, the strongest absorption falls back to 0.97 per μm, at 4.56 eV.", "Up to 11 eV, the mean ε₂, smoothed by 0.1 eV, has peaks of 2.2 at 5.1 eV, 2.6 at 6.1 eV, 4.3 at 7.0 eV and 4.5 at 10.2 eV.", "Local fields, which are strong in a molecule or a molecular ion, would lower the index most along its bonds, and can halve the birefringence. If p, d or f levels of Pa form a band edge, spin–orbit coupling mixes them, which can brighten a weak or forbidden transition, though not one that parity forbids, and can shrink the spread between polarisations. r²SCAN misplaces the f levels of Pa, so the transitions from or to them are unreliable.", "Spin–orbit coupling, which is left out, narrows the least direct gap by 0.14 eV, and may move the onsets by as much."]}, "run_times": {"this_property": ["HSE06 single point (10 atoms, 4×4×4 k-mesh): 26 s on 16 vCPUs (Intel Xeon).", "r²SCAN single point with independent-particle optics (10 atoms, 100 k-points, 93 bands, k·p interpolation between the k-points): 40 s on 4 vCPUs (Intel Xeon).", "r²SCAN single point with independent-particle optics (10 atoms, 100 k-points, 1 k-point for the optics, 30 empty bands): 17 s on 4 vCPUs (Intel Xeon).", "Together these used 11 vCPU-minutes."]}}